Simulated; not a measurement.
{"formula": "LiBH4", "space_group": "Pnma", "property": "relaxed structure and ground state", "method": {"name": "r²SCAN", "program": "ABINIT 10.8.3", "in_general": "The crystal is relaxed with density functional theory in ABINIT, a plane-wave PAW code, using r²SCAN, a meta-GGA functional, with spin. DFT starts from a learned potential's guess (PET-MAD or PET-OMat) where that lies near the starting structure, and from the starting structure too where the guess goes far. A few collinear magnetic orders are tried wherever a moment survives, and the relaxation keeps the starting symmetry unless such an order lowers it. All this is at 0 K, for perfectly ordered crystals, without zero-point energy, spin–orbit coupling, a Hubbard U or long-range dispersion forces. ABINIT's PAW files are the JTH set, which was made with PBE."}, "structure": {"cell": {"a": 7.169, "b": 4.368, "c": 6.576}, "sites": [["Li", "4c", 0.1567, 0.25, 0.1133], ["B", "4c", 0.3092, 0.25, 0.4261], ["H", "4c", 0.403, 0.25, 0.2707], ["H", "4c", 0.4096, 0.25, 0.5755], ["H", "8d", 0.2084, 0.0257, 0.4248]], "relaxed_in": "r²SCAN", "starting_structure": "a calculated one from the Materials Project", "before_relaxation": {"space_group": "Pnma", "cell": {"a": 6.951, "b": 4.338, "c": 6.62}, "sites": [["Li", "4c", 0.1598, 0.25, 0.1091], ["B", "4c", 0.3035, 0.25, 0.4283], ["H", "4c", 0.3998, 0.25, 0.2741], ["H", "4c", 0.4082, 0.25, 0.5756], ["H", "8d", 0.199, 0.0253, 0.4274]]}}, "values": {"volume_Å3_per_atom": 8.58, "density_g_per_cm3": 0.7, "formation_energy_eV_per_atom": -0.373, "band_gap_eV": 7.6, "least_direct_gap_eV": 7.6, "magnetic_order": "none"}, "notes_on_the_results": {"notes": ["Relaxed LiBH₄: space group Pnma, 24 atoms in the primitive cell, 8.58 Å³ per atom, 0.70 g/cm³", "Neighbours: Li has 9 H at 1.97 to 2.30 Å. B has 4 H at 1.22 Å. H1 has 1 B at 1.22 Å and 2 Li at 1.97 and 2.05 Å. H2 has 1 B at 1.22 Å and 3 Li (1 at 2.16 and 2 at 2.25 Å). H3 has 1 B at 1.22 Å and 2 Li at 1.98 and 2.30 Å. The shortest Li–B distance is 2.33 Å and Li–Li 3.47 Å.", "Formation energy: −0.373 eV per atom, from bcc Li (space group Im-3m), α-rhombohedral B (space group R-3m) and H₂ molecules.", "Magnetism: no moments survive from a start with parallel spins.", "Band gap (r²SCAN): 7.60 eV, direct, at Γ."]}, "run_times": {"this_calculation": ["ABINIT, r²SCAN single point, 2 runs (24 atoms): 1.9 min (90 k-points) and 5.5 min (24 k-points, spin-polarised, light settings) on 16 vCPUs (AMD EPYC).", "The learned potential PET-OMat, finite-difference Hessian to precondition DFT's relaxation (24 atoms): 10 s on 4 vCPUs (Intel Xeon).", "ABINIT, r²SCAN relaxation (24 atoms, 24 k-points, 3 steps): 3.4 min on 16 vCPUs (AMD EPYC).", "ABINIT, r²SCAN single point with band energies (24 atoms, 48 k-points, bands at 89 k-points): 2.8 min on 16 vCPUs (AMD EPYC).", "Together these used 3.6 vCPU-hours."]}}